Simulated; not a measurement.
{"formula": "Mg3Rh5P2", "space_group": "P4/mbm", "property": "Bader charges", "method": {"name": "r²SCAN, with Bader's analysis of the density", "program": "our DFT code", "known_error": "In our tests on over 100 crystals, our DFT code's and VASP's mean charges of an element differed by 0.01 e in the median, and by about 0.3 e at most, in perchlorates, where our DFT code's match a calculation with all the electrons."}, "notes": ["Sites are numbered by element in the order of the structure's list, and are given only where an element's atoms differ by 0.05 e or more.", "A Bader charge is not an oxidation state: in a salt it's usually smaller, and in an alloy it also counts how the atoms share the space.", "Our own script averages the atoms' charges, and gives any maximum of the density on a bond between two like atoms of a non-metal or metalloid to those atoms.", "Electrons between the atoms, as in an electride, count as an atom's unless the density has a maximum there."], "structure": {"cell": {"a": 9.486, "c": 3.281}, "sites": [["Mg", "2a", 0, 0, 0], ["Mg", "4g", 0.1728, 0.6728, 0], ["Rh", "2c", 0, 0.5, 0.5], ["Rh", "8j", 0.0729, 0.2151, 0.5], ["P", "4g", 0.3714, 0.8714, 0]], "relaxed_in": "r²SCAN", "starting_structure": "a calculated one from the Alexandria database"}, "values": {"mean_charges_e": {"Mg": 1.62, "Rh": -0.89, "P": -0.2}, "charges_of_unlike_sites_e": {"Mg1": 1.56, "Mg2": 1.65, "Rh1": -0.61, "Rh2": -0.96}, "mean_basin_volumes_Å3": {"Mg": 5.6, "Rh": 20.9, "P": 13.1}}, "ground_state": {"method": "r²SCAN", "program": "our DFT code", "energy_above_hull_meV_per_atom": 0, "magnetic_order": "none"}, "run_times": {"this_property": ["Our DFT code, r²SCAN single point with Bader charges (20 atoms, 288 k-points): 28 s on 16 vCPUs (Intel Xeon)."]}}